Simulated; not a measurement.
{"formula": "SiP2", "space_group": "Pbam", "property": "lattice thermal conductivity", "of": {"temperature_K": 600}, "method": {"name": "the phonons' Boltzmann equation with three-phonon, four-phonon and isotope scattering, and wave-like tunnelling between branches, on forces from r²SCAN+rVV10", "program": "The DFT code, phono3py 4.13 and FourPhonon 1.3, with our own scripts for the force constants", "known_error": "In our test of r²SCAN+rVV10 near 300 K on 14 crystals of layers or chains, and none of molecules, it was typically a factor of 1.4 from the measured value, and mostly too high."}, "notes": ["The conductivity is a mean over directions, for the perfect lattice as it is at 0 K, whether or not that survives to this temperature.", "The force constants were fitted to the forces in 58 randomly displaced supercells, with Born charges found by perturbation theory with r²SCAN.", "Across weak bonds the value is the least sure: in three layered crystals, other random supercells moved it by 11 to 24%, and the ratio of the best direction to the worst by up to 37%.", "The strongest bonds set the cubic forces' share, which says little of a loosely held atom.", "The carriers' medians are weighted by the heat that each mode carries, and that of the free path needn't be the product of the other two. These medians follow whichever modes still carry the heat, so more scattering can raise them.", "The carriers' speed along a direction is only its part that way, and the figures that name no direction are of the mean.", "Branches are counted from the lowest at each wavevector.", "The phonons' mesh has 255 wavevectors, and a listed mode's share of the heat is that of all its equivalent wavevectors together. The modes nearest Γ also stand for the longer waves that the mesh misses, so their shares, and those of the lowest frequencies, depend on the mesh.", "Tunnelling between branches is in the conductivity, and is left out of the shares of the heat and of the medians.", "The grains' walls are taken to scatter every phonon. The values by axis within one grain have the bulk crystal's tunnelling.", "An element's sites are numbered in the order in which the structure lists them.", "Wavevectors q are in the reciprocal axes of the conventional cell.", "The remaining notes are on the crystal's structure and ground state.", "The gap in r²SCAN+rVV10 is typically 20 to 30% too narrow, by our tests."], "values": {"conductivity_W_per_m_K": 16, "conductivity_by_axis_W_per_m_K": {"a": 5.5, "b": 1.1, "c": 40}, "isotopically_pure_conductivity_W_per_m_K": 16, "conductivity_in_100_nm_grains_W_per_m_K": 9.4, "conductivity_by_axis_within_one_100_nm_grain_W_per_m_K": {"a": 3.6, "b": 0.7, "c": 24}, "frequency_below_which_heat_is_carried_in_100_nm_grains_cm-1": {"50%": 106, "90%": 204}, "percent_of_heat_by_the_lowest_three_branches_in_100_nm_grains": 27, "lattice_thermal_diffusivity_mm2_per_s": 8.2, "isochoric_heat_capacity_MJ_per_m3_K": 1.9, "heat_carriers": {"median_free_path_nm": 51, "median_speed_km_per_s": 3.3, "median_lifetime_ps": 13, "percent_of_heat_capacity_that_carries_half_the_heat": 3.1}, "heat_carriers_along_the_best_direction": {"median_speed_km_per_s": 3.3, "median_lifetime_ps": 13, "percent_of_heat_capacity_that_carries_half_the_heat": 2.8}, "heat_carriers_along_the_worst_direction": {"median_speed_km_per_s": 1.3, "median_lifetime_ps": 22, "percent_of_heat_capacity_that_carries_half_the_heat": 0.33}, "frequency_below_which_heat_is_carried_cm-1": {"50%": 92, "90%": 196}, "percent_of_heat_by_frequency_cm-1": {"0 to 50": 18, "50 to 75": 19, "75 to 100": 20, "100 to 125": 13, "125 to 150": 7, "150 to 175": 6, "175 to 200": 8, "200 to 225": 5, "over 225": 4}, "percent_of_heat_by_branch": {"1": 12, "2": 12, "3": 7, "4": 7, "5": 12, "6": 5, "7 to 72": 44}, "modes_that_carry_the_most_heat": [{"branch": 5, "at": "q = (0, 1/3, 1/17)", "equivalent_wavevectors": 4, "frequency_cm-1": 50, "speed_km_per_s": 7.8, "lifetime_ps": 30, "percent_of_heat": 3.2}, {"branch": 5, "at": "q = (1/5, 1/3, 1/17)", "equivalent_wavevectors": 8, "frequency_cm-1": 60, "speed_km_per_s": 6.6, "lifetime_ps": 22, "percent_of_heat": 3.0}, {"branch": 5, "at": "q = (1/5, 0, 1/17)", "equivalent_wavevectors": 4, "frequency_cm-1": 58, "speed_km_per_s": 6.9, "lifetime_ps": 26, "percent_of_heat": 2.0}, {"branch": 4, "at": "q = (0, 0, 1/17)", "equivalent_wavevectors": 2, "frequency_cm-1": 50, "speed_km_per_s": 7.5, "lifetime_ps": 35, "percent_of_heat": 1.5}, {"branch": 2, "at": "q = (0, 0, 1/17)", "equivalent_wavevectors": 2, "frequency_cm-1": 26, "speed_km_per_s": 4.6, "lifetime_ps": 76, "percent_of_heat": 1.2}, {"branch": 6, "at": "q = (1/5, 1/3, 1/17)", "equivalent_wavevectors": 8, "frequency_cm-1": 63, "speed_km_per_s": 6.3, "lifetime_ps": 13, "percent_of_heat": 1.2}, {"branch": 2, "at": "q = (1/5, 0, 1/17)", "equivalent_wavevectors": 4, "frequency_cm-1": 28, "speed_km_per_s": 3.6, "lifetime_ps": 58, "percent_of_heat": 1.2}, {"branch": 3, "at": "q = (1/5, 0, 0)", "equivalent_wavevectors": 2, "frequency_cm-1": 28, "speed_km_per_s": 4.1, "lifetime_ps": 52, "percent_of_heat": 0.9}], "heat_capacity_weighted_anharmonic_linewidth_percent_of_frequency": 0.93, "cubic_forces_at_classical_thermal_displacements_percent_of_harmonic": 19, "four_phonon_percent_of_heat_carrying_phonons_scattering": 13, "tunnelling_percent_of_conductivity": 1}, "structure": {"cell": {"a": 9.917, "b": 14.535, "c": 3.439}, "sites": [["Si", "4g", 0.093, 0.1505, 0], ["Si", "4h", 0.1895, 0.7661, 0.5], ["P", "4g", 0.1709, 0.2959, 0], ["P", "4g", 0.2277, 0.5529, 0], ["P", "4h", 0.0422, 0.8849, 0.5], ["P", "4h", 0.1109, 0.6145, 0.5]], "relaxed_in": "r²SCAN+rVV10", "starting_structure": "a calculated one from the Materials Project"}, "ground_state": {"method": "r²SCAN+rVV10", "program": "dft", "energy_above_hull_meV_per_atom": 23, "magnetic_order": "none"}, "notes_on_the_results": {"notes": ["The conductivity would be 20% higher without four-phonon scattering, and 19% lower in the relaxation-time approximation.", "Our own correction for the longest sound waves, which phono3py's mesh samples poorly, gives 6% of the conductivity.", "By the fitted force constants, the lowest optical mode at Γ is 20 cm⁻¹, moving the atoms mostly along c, with 68% of its kinetic energy on P (18% on P1 and 17% on P3) and 32% on Si (16% on Si2 and 16% on Si1); and the lowest mode of the waves that double the cell, at q = (0, 1/2, 0), is 13 cm⁻¹, moving the atoms mostly along c, with 68% of its kinetic energy on P (17% on P1 and 17% on P3) and 32% on Si (16% on Si2 and 16% on Si1). Under 40 cm⁻¹ the fit can be off by tens of cm⁻¹, and can hide a weak instability.", "A separate calculation of its harmonic spectrum, by frozen waves, found no imaginary mode at its own wavevectors.", "The remaining notes are on the crystal's structure and ground state.", "The crystal lies 23 meV per atom above another structure of this formula, a measured one (COD 8104412) in space group Pa-3, whose strongest bonds, judged by their lengths, form a three-dimensional network."]}, "run_times": {"this_property": ["Drawing of randomly displaced supercells: 2 s on 4 vCPUs (AMD EPYC).", "r²SCAN+rVV10 single point, 62 runs: from 10 s (72 atoms, 5 k-points) to 54 s (120 atoms, 12 k-points) on 16 vCPUs (AMD EPYC), summing to 21 min.", "r²SCAN DFPT permittivity and Born charges with their ground state (24 atoms, 60 k-points, further k-points of its own for the field's response): 94 s on 16 vCPUs (AMD EPYC).", "phono3py and FourPhonon, phonon Boltzmann transport with three-phonon scattering and randomly sampled four-phonon processes, after a fit of force constants to given forces (24 atoms, 255 three-phonon q-points): 5.0 min on 16 vCPUs (AMD EPYC).", "Together these used 7.3 vCPU-hours."]}}